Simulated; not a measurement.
{"formula": "MgGeTeO6", "space_group": "P-31c", "property": "point defect", "of": {"defect": "Ge on Te's site"}, "method": {"name": "r²SCAN supercell at one k-point, searched from several starting structures in PBEsol, relaxed in VASP, given its energies by single points in our DFT code, corrected for its size, and set against HSE06's band edges", "program": "VASP 6.6.1 for the supercells' structures, with our DFT code for their energies, our DFT code for the band edges and the permittivity, and pydefect 0.10.1 for the correction", "known_error": "This sort of defect wasn't checked systematically, but donors' levels deeper than 0.1 eV were 0.4 eV from measured ones on average, and anion vacancies' 0.6 eV, and localised holes were up to 0.8 eV too deep; formation energies were 0.5 eV off for Schottky and Frenkel pairs, nearly all in halides, and a like calculation of neutral oxygen vacancies was 0.8 eV off. All those tests but the oxygen vacancies' had VASP's energies for the supercells, and not our DFT code's. The cells weren't relaxed again in our DFT code, which would usually change the energies only slightly. A capture's relaxation and emission peak are more sensitive to that."}, "notes": ["Charges from +2 to −2 were calculated, in a supercell of 72 atoms whose images lie 9.9 Å apart. There, at one mean-value k-point, away from Γ, VASP relaxed 18 defect structures with PBEsol, and then, with r²SCAN, the best at each charge that the defect held. A relaxation stops, often at its first step in the second functional, once it is predicted to gain under 4 meV more in the first or 8 meV in the second, and that gain is counted. One that runs out of steps may have up to 50 meV left. The size correction (after Kumagai and Oba) uses a static permittivity of 7.8 to 10.6 by axis.", "Each charge's spin was chosen at a k-point that splits degenerate levels, and in PBEsol unless another came close there, so a higher one may be the true one. Only the nearest neighbours are listed, so longer bonds may be left out. HSE06 often makes so wide a gap too narrow, by a few tenths of an eV or, in the widest, by over 2 eV, so levels may lie further from one edge or both than is given, and one just inside the true gap may be missed. The edges' error also passes into the formation energies of charged states, and of those with a shallow or localised carrier.", "The remaining notes are on the crystal's structure and ground state.", "The gap in r²SCAN is typically 20 to 30% too narrow, by our tests."], "caution": "Some of these results are doubtful; see the notes after them.", "values": {"host_band_gap_eV": 4.73, "stable_charges": [0, -1, -2], "further_charges_may_be_stable": true, "transition_levels": [{"charges": "0/-1", "above_valence_band_eV": null, "below_conduction_band_eV": null}, {"charges": "-1/-2", "above_valence_band_eV": 2.71, "below_conduction_band_eV": 2.02, "kind": "hole localised at the defect"}], "formation_energy_with_fermi_level_at_valence_band_top_eV": {"0": null, "-1": 5.09, "-2": 7.8}, "formation_energy_with_fermi_level_in_mid_gap_eV": 2.72, "growth_for_these_energies": {"chemical_potentials_from_elements_at_0_K_eV": {"Ge": -3.44, "Te": -1.3}, "in_equilibrium_with": ["solid GeO₂ from the Materials Project", "solid Mg₃TeO₆ from the Materials Project", "solid Mg₂Te₃O₈ from the Materials Project"]}, "unpaired_electrons": {"0": 2, "-1": 1, "-2": 0}, "capture_of_a_carrier": {"charge_before": -1, "captures": "electron", "zero_phonon_line_eV": 2.01, "relaxation_energy_eV": 1.19, "mean_phonon_energy_meV": 61, "huang_rhys_factor": 19.6, "classical_barrier_to_nonradiative_capture_eV": 0.14, "emission_peak_if_radiative_eV": 0.82, "emission_width_at_300_K_eV": 0.7}}, "structure": {"cell": {"a": 4.969, "c": 9.096}, "sites": [["Mg", "2b", 0, 0, 0], ["Ge", "2c", "1/3", "2/3", 0.25], ["Te", "2d", "2/3", "1/3", 0.25], ["O", "12i", 0.0045, 0.359, 0.1354]], "relaxed_in": "r²SCAN", "starting_structure": "a calculated one from the Alexandria database"}, "ground_state": {"method": "r²SCAN", "program": "our DFT code", "energy_above_hull_meV_per_atom": 0, "magnetic_order": "none"}, "notes_on_the_results": {"notes": ["Aligned by the mean electrostatic potential, HSE06's valence-band top lies 0.92 eV below r²SCAN's, and its conduction-band bottom 0.32 eV above r²SCAN's, whose gap is 3.49 eV with the supercell's settings. These values leave out spin–orbit coupling, which hardly changes the ground state's gap. Unless it is said below, a deep level stays put while those edges move, so its depth changes by that edge's shift.", "The formation energies and levels are from single points in our DFT code with r²SCAN, at the same k-point, on the structures that VASP relaxed: the perfect cell's and the defect's at charges of +2, +1, 0, −1 and −2, and also as the trapped hole distorts it. The elements' energies are our DFT code's too, as the chemical potentials are. The structures, the spins, the orbitals that decide which states count and the relaxation that follows a capture are VASP's. So are r²SCAN's own gap and band edges above, and the energy by which the perfect crystal traps a carrier, which therefore compares only roughly with the energies here.", "At the level (−1/−2) the hole is localised on a single O (one with 2 Ge and 1 Mg neighbours). Its energy is taken from the orbital that it empties, in the distorted cell with that orbital filled, since r²SCAN would spread it out, and moves with the valence-band top from r²SCAN to HSE06.", "At a charge of −2, it has 6 O at 1.90 Å, where Te had 6 O at 1.93 Å. At a charge of 0, with two unpaired electrons and 82% of the atoms' spin on six O, it has 6 O at 1.89 Å, where Te had 6 O at 1.93 Å. At a charge of +1, with three unpaired electrons and 79% of the atoms' spin on six O, it has 6 O at 1.89 Å, where Te had 6 O at 1.93 Å. At a charge of −1 the defect has the localised hole. 69% of its orbital is on one O, with 21% on another O nearby. The first O's 2 bonds to Ge, of 1.83 to 1.90 Å, lengthen by 0.10 Å, and its bond to Mg, of 2.05 Å, lengthens by 0.12 Å.", "By these energies the crystal can't form from O₂ at 1000 K and 1 bar (−1.10 eV for O), so the growth that needs the least of that gas is taken, whether or not it is the best.", "At a charge of −1 the defect can capture an electron from the conduction-band bottom, which frees 2.01 eV. The atoms then move, by 2.0 amu^½ Å in mass-weighted distance, and give 1.19 eV to phonons, so the emission peaks at 0.82 eV. Of that relaxation, 0.38 eV is the correction for the cell's size, mostly for the ions' polarisation beyond it. The motion and its forces are only those within the cell. By the forces that set off that motion, the phonons' mean energy is 61 meV, and so the Huang–Rhys factor is 20. That makes the band 0.63 eV wide at half its height in the cold, and 0.70 eV at 300 K. The two states' parabolas cross 0.14 eV up, which is the classical barrier to capture without light. Any error in HSE06's gap passes into these energies. Stiff modes rule the phonons' mean energy, so the Huang–Rhys factor is a lower bound. The electron is taken from its band's edge, though by this method it first traps itself in this crystal, by perhaps 0.22 eV, which would lower the zero-phonon line by as much. In our tests in GaN, this method's emission peaks were 0.15 to 0.9 eV too low.", "At a charge of +1, but for the move of the valence-band top to HSE06's, holes are bound hardly more deeply than in the perfect crystal, if at all, and may lie on the host. So that charge isn't counted. At a charge of 0 the second hole comes out 1.42 eV less deep than the first, but from plain r²SCAN, which tends to spread such carriers. So that charge may well lie lower, and its energy and levels aren't settled. By this method a hole also traps itself in the perfect crystal, by 0.76 eV, so no more than the rest of its depth binds it to the defect. Whether a charge more positive than 0 is stable isn't known, since that turns on an energy that this method can't give.", "These numbers aren't settled, and are only for information. With the Fermi level at the valence-band top, the formation energy came out at 2.59 eV at a charge of +1 and 3.79 eV at 0. Counted from the valence-band top, the runs put the level (+1/0) at 1.21 eV and the level (0/−1) at 1.29 eV.", "With the Fermi level less than 0.83 eV below the conduction-band bottom its energy is below zero, so it would form until it had pushed the Fermi level back."]}, "run_times": {"this_property": ["Our DFT code, r²SCAN single point (18 atoms, 75 k-points): 8 s on 4 vCPUs (Intel Xeon Platinum 8488C).", "Our DFT code, HSE06 single point with band energies (18 atoms, 32 k-points, bands at 3 k-points): 45 s on 16 vCPUs (Intel Xeon Platinum 8488C).", "Our DFT code, r²SCAN single point with band energies (18 atoms, 144 k-points, bands at 4 k-points): 15 s on 4 vCPUs (Intel Xeon 6975P-C).", "Our DFT code, r²SCAN DFPT Γ-point phonons, permittivity and Born charges with their ground state (18 atoms, 75 k-points, further k-points of its own for the field's response): 29 s on 16 vCPUs (AMD EPYC).", "pydefect, finite-size charge corrections, 26 runs: 1 to 4 s each on 4 vCPUs, summing to 57 s.", "Our DFT code, r²SCAN single point, 7 runs (72 atoms, 1 k-point): from 28 s to 3.1 min (spin-polarised) on 4 vCPUs (Intel Xeon), summing to 11 min.", "Our DFT code, r²SCAN single point with band energies (18 atoms, 144 k-points, bands at 14 k-points): 26 s on 4 vCPUs (Intel Xeon).", "Its runs, timed or not, include those on the perfect crystal, and any on an element, but not those behind its hull of competing phases."]}}